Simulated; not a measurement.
{"formula": "C15H11NO3", "space_group": "P-1", "property": "electric field gradients and quadrupole couplings", "method": {"name": "r²SCAN+rVV10", "program": "dft", "known_error": "In our tests on 74 crystals, 83 quadrupole couplings of various elements lay typically 10% from the measured ones, and within 25% four times in five, though small ones can be far off."}, "notes": ["The gradients are for atoms at rest. Vzz is the tensor's principal value of largest size. A coupling is the size of eQVzz/h, for the isotope's tabulated quadrupole moment Q (Stone, IAEA, INDC(NDS)-0833, 2021). A site's number counts its element's sites in the structure's order.", "Our tests had no ²H, and no ¹⁴N in a molecule. Where water or a CH₃, NH₃ or NH₄ group turns, a measured coupling is an average, and can be far smaller.", "The remaining notes are on the crystal's structure and ground state.", "In a crystal of molecules, the gap in r²SCAN+rVV10 was typically 35 to 45% narrower than by G₀W₀ in our tests."], "caution": "Some of these results are doubtful; see the notes after them.", "values": {"sites": {"C1": {"Vzz_1e21_V_per_m2": 2.56, "asymmetry": 0.45}, "C2": {"Vzz_1e21_V_per_m2": 2.74, "asymmetry": 0.08}, "C3": {"Vzz_1e21_V_per_m2": 3.02, "asymmetry": 0.46}, "C4": {"Vzz_1e21_V_per_m2": 3.42, "asymmetry": 0.1}, "C5": {"Vzz_1e21_V_per_m2": -3.18, "asymmetry": 0.31}, "C6": {"Vzz_1e21_V_per_m2": 3.3, "asymmetry": 0.18}, "C7": {"Vzz_1e21_V_per_m2": 3.08, "asymmetry": 0.13}, "C8": {"Vzz_1e21_V_per_m2": 3.03, "asymmetry": 0.91}, "C9": {"Vzz_1e21_V_per_m2": 2.28, "asymmetry": 0.51}, "C10": {"Vzz_1e21_V_per_m2": 1.65, "asymmetry": 0.89}, "C11": {"Vzz_1e21_V_per_m2": 2.39, "asymmetry": 0.37}, "C12": {"Vzz_1e21_V_per_m2": 2.79, "asymmetry": 0.12}, "C13": {"Vzz_1e21_V_per_m2": 3.66, "asymmetry": 0.87}, "C14": {"Vzz_1e21_V_per_m2": 3.2, "asymmetry": 0.1}, "C15": {"Vzz_1e21_V_per_m2": 3.34, "asymmetry": 0.09}, "H1": {"Vzz_1e21_V_per_m2": 2.83, "asymmetry": 0.04, "isotope": "2H", "quadrupole_coupling_size_MHz": 0.195, "highest_NQR_line_MHz": 0.148}, "H2": {"Vzz_1e21_V_per_m2": 2.87, "asymmetry": 0.06, "isotope": "2H", "quadrupole_coupling_size_MHz": 0.199, "highest_NQR_line_MHz": 0.152}, "H3": {"Vzz_1e21_V_per_m2": 2.66, "asymmetry": 0.07, "isotope": "2H", "quadrupole_coupling_size_MHz": 0.184, "highest_NQR_line_MHz": 0.141}, "H4": {"Vzz_1e21_V_per_m2": 2.89, "asymmetry": 0.06, "isotope": "2H", "quadrupole_coupling_size_MHz": 0.199, "highest_NQR_line_MHz": 0.153}, "H5": {"Vzz_1e21_V_per_m2": 2.87, "asymmetry": 0.06, "isotope": "2H", "quadrupole_coupling_size_MHz": 0.198, "highest_NQR_line_MHz": 0.152}, "H6": {"Vzz_1e21_V_per_m2": 2.57, "asymmetry": 0.07, "isotope": "2H", "quadrupole_coupling_size_MHz": 0.178, "highest_NQR_line_MHz": 0.136}, "H7": {"Vzz_1e21_V_per_m2": 2.12, "asymmetry": 0.19, "isotope": "2H", "quadrupole_coupling_size_MHz": 0.147, "highest_NQR_line_MHz": 0.117}, "H8": {"Vzz_1e21_V_per_m2": 2.79, "asymmetry": 0.1, "isotope": "2H", "quadrupole_coupling_size_MHz": 0.193, "highest_NQR_line_MHz": 0.15}, "H9": {"Vzz_1e21_V_per_m2": 2.88, "asymmetry": 0.05, "isotope": "2H", "quadrupole_coupling_size_MHz": 0.199, "highest_NQR_line_MHz": 0.152}, "H10": {"Vzz_1e21_V_per_m2": 2.92, "asymmetry": 0.07, "isotope": "2H", "quadrupole_coupling_size_MHz": 0.202, "highest_NQR_line_MHz": 0.155}, "H11": {"Vzz_1e21_V_per_m2": 2.81, "asymmetry": 0.05, "isotope": "2H", "quadrupole_coupling_size_MHz": 0.195, "highest_NQR_line_MHz": 0.148}, "O1": {"Vzz_1e21_V_per_m2": -12.6, "asymmetry": 0.5, "isotope": "17O", "quadrupole_coupling_size_MHz": 7.8, "highest_NQR_line_MHz": 2.24}, "O2": {"Vzz_1e21_V_per_m2": -14.8, "asymmetry": 0.22, "isotope": "17O", "quadrupole_coupling_size_MHz": 9.16, "highest_NQR_line_MHz": 2.72}, "O3": {"Vzz_1e21_V_per_m2": 12.4, "asymmetry": 0.17, "isotope": "17O", "quadrupole_coupling_size_MHz": 7.69, "highest_NQR_line_MHz": 2.29}, "N": {"Vzz_1e21_V_per_m2": -7.53, "asymmetry": 0.1, "Vzz_axis": "at 90° to its shortest bond (to C)", "isotope": "14N", "quadrupole_coupling_size_MHz": 3.72, "highest_NQR_line_MHz": 2.89}}}, "structure": {"cell": {"a": 6.37, "b": 9.653, "c": 10.149, "alpha": 66, "beta": 74.45, "gamma": 75.82}, "sites": [["C", "2i", 0.0277, 0.2021, 0.4438], ["C", "2i", 0.0171, 0.3388, 0.8009], ["C", "2i", 0.0369, 0.3143, 0.9417], ["C", "2i", 0.0655, 0.8484, 0.4086], ["C", "2i", 0.092, 0.7843, 0.6599], ["C", "2i", 0.1147, 0.7454, 0.9146], ["C", "2i", 0.1871, 0.3961, 0.6854], ["C", "2i", 0.1979, 0.3168, 0.1215], ["C", "2i", 0.2202, 0.3488, 0.9647], ["C", "2i", 0.28, 0.8834, 0.3599], ["C", "2i", 0.3072, 0.8201, 0.6114], ["C", "2i", 0.3718, 0.4298, 0.7095], ["C", "2i", 0.3733, 0.9367, 0.2023], ["C", "2i", 0.3901, 0.4072, 0.8503], ["C", "2i", 0.3994, 0.8677, 0.4635], ["H", "2i", 0.0295, 0.1364, 0.6716], ["H", "2i", 0.1251, 0.6873, 0.2186], ["H", "2i", 0.1348, 0.8641, 0.887], ["H", "2i", 0.1929, 0.2295, 0.4069], ["H", "2i", 0.1755, 0.4154, 0.5743], ["H", "2i", 0.2789, 0.676, 0.9115], ["H", "2i", 0.3717, -0.0029, 0.9437], ["H", "2i", 0.4036, 0.8088, 0.6892], ["H", "2i", 0.4346, 0.105, 0.5731], ["H", "2i", 0.5006, 0.4759, 0.6174], ["H", "2i", 0.4718, 0.5621, 0.1297], ["O", "2i", 0.27, 0.9475, 0.11], ["O", "2i", 0.3274, 0.3361, 0.1803], ["O", "2i", 0.4272, 0.0277, 0.8334], ["N", "2i", 0.0016, 0.7385, 0.8094]], "relaxed_in": "r²SCAN+rVV10", "starting_structure": "a measured one from the Crystallography Open Database"}, "ground_state": {"method": "r²SCAN+rVV10", "program": "dft", "energy_above_hull_meV_per_atom": 173, "magnetic_order": "none"}, "notes_on_the_results": {"notes": ["By Löwdin's projections, N's p orbital along the axis of Vzz holds 1.55 electrons, and the two across it 1.18 each on average. These counts move charge from anions to cations, so they compare only between sites with like neighbours, and to about 0.03 electron. In our tests such counts followed large changes of a gradient, but not always those of about 10%.", "Where the asymmetry is near 1, Vzz's sign and axis say little.", "The remaining notes are on the crystal's structure and ground state.", "Its volume ends 7% smaller than in the measured structure from which it began. The calculation leaves out thermal and zero-point expansion."]}, "run_times": {"this_property": ["r²SCAN+rVV10 single point with electric field gradients (60 atoms, 72 k-points): 31 s on 16 vCPUs (Intel Xeon).", "r²SCAN+rVV10 single point (60 atoms, 72 k-points): 21 s on 16 vCPUs (AMD EPYC).", "Together these used 14 vCPU-minutes."]}}